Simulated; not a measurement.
{"material": "amorphous Si₅₀K₃₀B₁₃Na₇ oxide", "nominal_atomic_percent": {"B": 5.46, "K": 12.61, "Na": 2.94, "O": 57.98, "Si": 21.01}, "how_its_cells_were_made": "The learned potential PET-MAD-S 1.6 cooled 6 melts of about 100 atoms (starting temperature 3600 to 4400 K) at 99 to 120 K/ps, with its pressure corrected to DFT's, to 45% of their starting temperature, and then to 300 K in a few ps. VASP, in r²SCAN+rVV10 without spin, then relaxed each glass's atoms and volume at 0 K. Springs kept the hot anions from pairing. So fast a quench leaves more disorder than a real glass has, and the composition may really crystallise or unmix.", "cell": "Number 4 of 6. One cell's values scatter about the glass's.", "atoms_in_the_cell": {"B": 5, "K": 12, "Na": 3, "O": 57, "Si": 21}, "structure": {"method": "A learned potential's quench, last relaxed in r²SCAN+rVV10 by our DFT code.", "cubic_cell_side_angstrom": 11.321, "positions_angstrom": {"B": [[10.83, 0.81, 8.48], [8.21, 0.25, 8.08], [7.66, 9.81, 9.93], [6.0, 10.82, 2.88], [5.99, 1.73, 2.03]], "K": [[2.74, 5.08, 2.61], [10.82, 9.78, 10.4], [7.52, 7.49, 1.01], [8.33, 1.95, 5.26], [4.76, 6.76, 6.85], [2.84, 0.94, 9.84], [0.73, 10.2, 6.08], [9.25, 10.4, 2.16], [4.69, 11.05, 6.58], [4.47, 3.88, 11.11], [4.61, 7.81, 10.9], [8.17, 1.39, 10.94]], "Na": [[9.65, 7.22, 4.54], [11.02, 6.51, 7.68], [9.05, 3.69, 7.94]], "O": [[2.83, 6.84, 4.88], [8.59, 4.86, 9.89], [9.63, 0.13, 8.36], [7.97, 11.0, 6.68], [0.74, 6.41, 1.51], [1.77, 8.46, 0.29], [2.77, 6.03, 11.18], [8.22, 9.12, 4.7], [0.86, 2.78, 10.67], [6.53, 2.71, 1.13], [7.13, 6.23, 8.21], [4.96, 7.92, 4.08], [6.38, 0.31, 1.86], [2.63, 0.73, 3.56], [6.12, 5.81, 10.64], [1.84, 3.53, 8.51], [6.23, 8.98, 5.95], [6.56, 2.22, 3.33], [1.02, 10.28, 2.29], [6.11, 2.87, 6.52], [0.83, 5.26, 4.55], [3.18, 10.47, 1.34], [7.75, 1.67, 8.06], [8.27, 9.89, 11.08], [1.22, 3.23, 5.99], [8.49, 8.38, 7.24], [5.15, 11.31, 3.89], [10.72, 2.24, 8.53], [4.17, 2.39, 4.79], [9.42, 7.13, 9.23], [10.51, 0.97, 0.57], [10.58, 3.13, 4.17], [0.06, 3.33, 1.72], [4.5, 1.85, 2.13], [2.77, 8.23, 2.76], [1.79, 5.68, 6.94], [10.91, 4.7, 9.32], [6.33, 4.96, 2.41], [1.74, 1.4, 1.19], [3.75, 4.01, 6.74], [3.05, 9.47, 5.26], [6.5, 9.54, 2.99], [5.01, 1.51, 8.58], [9.91, 7.91, 2.27], [10.1, 5.37, 2.89], [9.69, 5.95, 0.45], [7.11, 8.52, 9.5], [0.22, 6.82, 10.29], [5.37, 4.9, 4.93], [10.26, 4.66, 6.37], [0.67, 0.19, 8.55], [7.15, 6.91, 4.18], [0.33, 7.61, 5.8], [8.81, 3.2, 2.06], [7.81, 4.26, 4.12], [7.4, 10.81, 9.01], [6.44, 3.76, 8.94]], "Si": [[4.17, 1.29, 3.61], [3.4, 8.28, 4.3], [2.15, 4.08, 7.02], [10.45, 6.52, 1.79], [0.39, 3.32, 9.25], [2.14, 9.21, 1.67], [4.9, 3.52, 5.69], [8.01, 7.57, 8.55], [1.38, 6.48, 5.51], [6.66, 5.36, 3.97], [6.52, 8.48, 4.32], [11.27, 4.08, 5.32], [10.18, 3.76, 2.71], [6.25, 2.35, 8.11], [1.42, 6.8, 0.06], [7.03, 5.16, 9.54], [10.01, 5.86, 10.17], [0.3, 2.06, 0.71], [7.24, 3.49, 2.5], [7.8, 9.47, 6.23], [2.14, 0.19, 2.13]]}}, "density": {"method": "The volume that VASP's r²SCAN+rVV10 gave after the learned potential's quench.", "known_error": "It was 4% from the measured density (root mean square) in 45 oxide glasses and dense films.", "g_per_cm3": 2.4}, "thermal_conductivity": {"method": "Calculated by the harmonic theory of Allen and Feldman, in r²SCAN+rVV10 without spin, by our plane-wave PAW DFT code. That relaxed the cell's atoms again at its volume, to 0.003 eV/Å, and found its force constants by perturbation theory, at 500 eV and Γ. They were interpolated to 4×4×4 wavevectors, with the long-ranged forces of the Born charges. A mode's diffusivity sums its couplings to the others by the heat flux, and we gave that sum's delta function a Gaussian's standard deviation of 1.4 meV, which is four spacings of the lower half of the modes. The modes have Bose–Einstein statistics, and the structure is frozen at every temperature. Anharmonicity, the long free paths of sound waves, any electrons' heat and a film's interfaces are left out.", "known_error": "It usually reads low, and it failed its check on films. For about 55 bulk oxide glasses at room temperature, it gave a median 0.8 of the measured value, and 0.65 to 1.1 for eight in ten. About a quarter of those were measured as diffusivities, which we multiplied by our own heat capacities. For 19 oxide and nitride films the median was 0.8 too, but that range was 0.5 to 1.6, and it predicted the changes between one laboratory's films no better than assuming none. In–Zn and In–Ga–Zn oxides read 0.45 to 0.75, and no oxide of Hf or Zr could be checked. Other temperatures are nearly unchecked, and the cold values can be much lower still, as Si₃N₄'s was at 100 K.", "at_300_k_w_per_m_k": 0.643, "along_x_y_and_z_at_300_k_w_per_m_k": [0.583, 0.781, 0.567], "by_temperature_w_per_m_k": {"100 K": 0.352, "150 K": 0.463, "200 K": 0.541, "250 K": 0.599, "300 K": 0.643, "400 K": 0.706, "500 K": 0.746, "600 K": 0.772}}, "dielectric_response": {"method": "Perturbation theory in r²SCAN+rVV10 by our DFT code, on a shifted 2×2×2 mesh, with the ions' part from the harmonic modes at Γ. One soft mode can dominate that part in a cell.", "known_error": "These weren't themselves checked against measurements. In 356 oxide cells both constants were a median 2% above those of a method in VASP, whose static constant erred by about 25% against measured oxides. That one was 1.6 to 1.8 times too high for five of nine films with much La or Zr, and only 0.4 to 0.6 of the four highest measured constants, those of Nb₂O₅, SrTa₂O₆, LaLuO₃ and a bismuth borate.", "electronic_dielectric_constant": 2.26, "static_dielectric_constant": 5.94, "mean_born_charges_e": {"B": 2.14, "K": 1.18, "Na": 1.04, "O": -1.6, "Si": 3.02}}, "run_times": ["r²SCAN+rVV10 relaxation, perturbation theory with a field and Allen–Feldman sums in our DFT code (98 atoms): 445 s on 16 vCPUs (AMD EPYC)."]}